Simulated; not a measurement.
{"formula": "LiInSe2", "space_group": "I-42d", "property": "Bader charges", "method": {"name": "r²SCAN+rVV10, with Bader's analysis of the density", "program": "our DFT code", "known_error": "In our tests on over 100 crystals, our DFT code's and VASP's mean charges of an element differed by 0.01 e in the median, and by about 0.3 e at most, in perchlorates, where our DFT code's match a calculation with all the electrons."}, "notes": ["A Bader charge is not an oxidation state: in a salt it's usually smaller, and in an alloy it also counts how the atoms share the space.", "Our own script averages the atoms' charges, and gives any maximum of the density on a bond between two like atoms of a non-metal or metalloid to those atoms.", "The remaining notes are on the crystal's structure and ground state.", "The gap in r²SCAN+rVV10 is typically 20 to 30% too narrow, by our tests."], "structure": {"cell": {"a": 5.948, "c": 11.687}, "sites": [["Li", "4a", 0, 0, 0], ["In", "4b", 0, 0, 0.5], ["Se", "8d", 0.241, 0.25, 0.125]], "relaxed_in": "r²SCAN+rVV10", "starting_structure": "a calculated one from the Materials Project"}, "values": {"mean_charges_e": {"Li": 0.88, "In": 1.16, "Se": -1.02}, "mean_basin_volumes_Å3": {"Li": 3.7, "In": 21.0, "Se": 39.3}}, "ground_state": {"method": "r²SCAN+rVV10", "program": "our DFT code", "energy_above_hull_meV_per_atom": 0, "magnetic_order": "none"}, "run_times": {"this_property": ["Our DFT code, r²SCAN+rVV10 single point with Bader charges (8 atoms, 200 k-points): 15 s on 4 vCPUs (AMD EPYC)."]}}